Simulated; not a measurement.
{"formula": "CaMg14FeO16", "space_group": "Pmmm", "property": "altermagnetism and spin splitting", "method": {"name": "r²SCAN+U (U = 2.5 eV on Fe)", "program": "dft", "known_error": "Its classing of a given order agreed with a second analysis for all 137 antiferromagnets in our tests, so it is as sure as the calculated order and structure."}, "notes": ["The remaining notes are on the crystal's structure and ground state.", "In our tests on oxides, the gap in r²SCAN with a U missed measured ones by 0.5 eV on average, and was about as often too wide as too narrow.", "r²SCAN+U can choose the wrong magnetic order, or give one to a crystal that really has none."], "caution": "The crystal's structure or ground state is in some doubt; see the notes after the results.", "structure": {"cell": {"a": 4.289, "b": 8.482, "c": 8.532}, "sites": [["Ca", "1a", 0, 0, 0], ["Mg", "1c", 0, 0, 0.5], ["Mg", "1g", 0, 0.5, 0.5], ["Mg", "2o", 0.5, 0.2558, 0], ["Mg", "2p", 0.5, 0.2513, 0.5], ["Mg", "2s", 0.5, 0, 0.2561], ["Mg", "2t", 0.5, 0.5, 0.2502], ["Mg", "4u", 0, 0.2536, 0.2552], ["Fe", "1e", 0, 0.5, 0], ["O", "1b", 0.5, 0, 0], ["O", "1d", 0.5, 0, 0.5], ["O", "1f", 0.5, 0.5, 0], ["O", "1h", 0.5, 0.5, 0.5], ["O", "2m", 0, 0.2622, 0], ["O", "2n", 0, 0.2511, 0.5], ["O", "2q", 0, 0, 0.2635], ["O", "2r", 0, 0.5, 0.2601], ["O", "4v", 0.5, 0.25, 0.2495]], "relaxed_in": "r²SCAN+U (U = 2.5 eV on Fe)", "starting_structure": "a calculated one from the Materials Project"}, "values": {"is_altermagnet": false, "largest_spin_moment_within_a_sphere_μB": 3.37}, "ground_state": {"method": "r²SCAN+U", "program": "dft", "energy_above_hull_meV_per_atom": 42, "magnetic_order": "antiferromagnetic"}, "notes_on_the_results": {"notes": ["In the calculated order, spins are opposed in all of the Fe–Fe pairs at 4.29 Å. The real crystal's pattern can be another.", "It isn't an altermagnet, since a translation takes one spin's atoms to the other's, which makes the two spins' bands the same at every k-point. None of the orders that were searched is one.", "The remaining notes are on the crystal's structure and ground state.", "The lowest calculated mixture of competing phases rests on the fitted energy of Fe, with which that metal's compounds are usually off by 0.1 eV for each of its atoms, and seldom by over 0.3. Alloys and other metal-rich compounds of Fe are left out in r²SCAN+U, and one of them might lower the mixture."]}}